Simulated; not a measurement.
{"formula": "Ti2Ta2Pt", "space_group": "I4/mmm", "property": "plasma frequency and Fermi velocity", "method": {"name": "r²SCAN", "program": "The DFT code and BoltzTraP2 26.3.1", "known_error": "In our tests on 28 metals, its plasma frequencies missed the measured ones by 13% in the median and were mostly too high, most of all in the magnets Fe and FeSn, at 1.7 and 2.6 times the measured."}, "notes": ["BoltzTraP2 interpolated the bands from 528 irreducible k-points. The sums over the Fermi surface are at 300 K, without spin–orbit coupling. The plasma frequency is Drude's, unscreened. All electrons are taken to have one mean free path λ, which isn't calculated. Correlations that make electrons heavier are left out."], "values": {"plasma_frequency_eV": 5.07, "rms_fermi_velocity_1e5_m_per_s": 4.54, "resistivity_times_mean_free_path_1e-16_ohm_m2": 9.05, "lowest_plasma_frequency_eV": 3.42, "highest_plasma_frequency_eV": 5.72, "resistivity_times_mean_free_path_along_best_axis_1e-16_ohm_m2": 7.18, "resistivity_times_mean_free_path_along_worst_axis_1e-16_ohm_m2": 18.9}, "structure": {"cell": {"a": 3.228, "c": 16.019}, "sites": [["Ti", "4e", 0, 0, 0.4034], ["Ta", "4e", 0, 0, 0.1993], ["Pt", "2a", 0, 0, 0]], "relaxed_in": "r²SCAN", "starting_structure": "a calculated one from the Alexandria database"}, "ground_state": {"method": "r²SCAN", "program": "dft", "energy_above_hull_meV_per_atom": 65, "magnetic_order": "none"}, "notes_on_the_results": {"notes": ["The plasma frequency is 5.72 eV in the ab plane and 3.42 along c, with a root mean square of 5.07. On their own k-mesh, these sums have 0.80 states per eV and atom at the Fermi level.", "The resistivity times λ is 7.18 × 10⁻¹⁶ Ω m² in the ab plane and 18.9 along c, with a harmonic mean of 9.05."]}, "run_times": {"this_property": ["r²SCAN single point with band energies, 4 runs (5 atoms, 576 k-points): from 9 s (bands at 87 k-points) to 20 s (bands at 320 k-points) on 4 vCPUs (AMD EPYC), summing to 59 s.", "r²SCAN single point with band energies (5 atoms, 576 k-points, bands at 528 k-points): 7 s on 16 vCPUs (AMD EPYC).", "BoltzTraP2, band interpolation and Boltzmann transport, 3 runs (5 atoms, 6 bands): from 6 s (244 irreducible k-points) to 7 s (87 irreducible k-points) on 4 vCPUs (AMD EPYC), summing to 19 s.", "Together these used 7.1 vCPU-minutes."]}}